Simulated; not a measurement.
{"series": "Guests on As's site in BAs (F-43m)", "what_changes": "the guest", "about": "These values are gathered from the members' own records, and the series may have further members that aren't given here. A pair of members is compared in the methods that have both. The methods disagree on it if two put it in opposite orders, each by more than any stated margin, and it's otherwise too close to tell if one is within that margin. Signs are counted likewise. A percentage is null where the mean size is within the margin. Agreement between methods doesn't show that they're right.", "quantities": [{"quantity": "the donor level, at which it stops being positive, in eV below the conduction-band bottom", "methods_and_checks": ["Each member is one guest atom in a supercell at one k-point, corrected for the cell's size, and usually by a larger cell in r²SCAN, which in narrow gaps has four. With VASP its structures were searched for in PBEsol and relaxed in r²SCAN, with rVV10 where that is named. The hybrids HSE06 and DD-RSH-CAM, in our DFT code, start mainly from those and from each other's, and r²SCAN's levels are set against HSE06's band edges, so the three aren't independent. Spin–orbit coupling is left out. Where an element has several sites, members may be on different ones. A value that isn't settled is left out, and the members' own records have further doubts. On 104 measured levels r²SCAN was 14% of the gap off on average, which passed our mark. It missed on 3d metals on a site and in Ge. On 105 measured levels HSE06 was 13% of the gap off on average, which passed our mark. It missed on 3d metals on a site, on interstitials and in Ge. On 98 measured levels DD-RSH-CAM was 16% of the gap off on average, which passed our mark. It missed on 3d metals on a site, on interstitials, in Ge, on single acceptors, on interstitial hydrogen and on 3d metals. The tests of the method as it's run here weren't blind: the calculation, and our rules for which values count, were refined after results on those cases had been seen, though nothing was fitted to them. In earlier blind tests against measurement, all three passed our mark on hydrogen and missed it on single donors, and r²SCAN passed it on 3d metals and missed it on single acceptors. A level in the gap is never negative, so the tally of signs says nothing here."], "members": [{"member": "H", "note": "It isn't settled in r²SCAN.", "HSE06": 1.39, "DD-RSH-CAM": 1.4}, {"member": "C", "note": "None was found in each method."}, {"member": "N", "note": "None was found in each method."}, {"member": "O", "r²SCAN": 1.46, "HSE06": 1.38, "DD-RSH-CAM": 1.37}, {"member": "F", "r²SCAN": 1.19, "HSE06": 1.21, "DD-RSH-CAM": 1.25}, {"member": "Si", "note": "None was found in each method."}, {"member": "P", "note": "None was found in each method."}, {"member": "S", "r²SCAN": 0.21, "HSE06": 0.11, "DD-RSH-CAM": 0.09}, {"member": "Cl", "r²SCAN": 0.92, "HSE06": 1.05, "DD-RSH-CAM": 0.99}, {"member": "Ge", "note": "None was found in r²SCAN and HSE06. It isn't settled in DD-RSH-CAM."}, {"member": "Se", "note": "A spread carrier makes it less sure in HSE06. It isn't settled in r²SCAN and DD-RSH-CAM.", "HSE06": 0.02}, {"member": "Br", "r²SCAN": 0.63, "HSE06": 0.73, "DD-RSH-CAM": 0.69}, {"member": "Sn", "note": "None was found in r²SCAN. None is counted, though there may be one, in HSE06. It isn't settled in DD-RSH-CAM."}, {"member": "Sb", "note": "None was found in each method."}, {"member": "Te", "note": "A hydrogen-like model gives it in each method.", "r²SCAN": 0.05, "HSE06": 0.05, "DD-RSH-CAM": 0.05}, {"member": "I", "r²SCAN": 0.3, "HSE06": 0.34, "DD-RSH-CAM": 0.37}, {"member": "Bi", "note": "None was found in each method."}], "agreement": {"margin": 0.05, "all methods": {"on_each_member's_sign": {"agree": 7, "disagree": 0, "too_close_to_tell": 1}, "on_each_pair's_order": {"agree": 26, "disagree": 0, "too_close_to_tell": 2}}, "DD-RSH-CAM against HSE06": {"on_each_member's_sign": {"agree": 7, "disagree": 0, "too_close_to_tell": 1}, "on_each_pair's_order": {"agree": 26, "disagree": 0, "too_close_to_tell": 2}, "mean_difference": -0.00625, "mean_absolute_difference_as_percent_of_the_mean_size": 3.4, "mean_absolute_difference_in_changes_between_members_as_percent_of_their_mean_size": 6.2}, "r²SCAN against HSE06": {"on_each_member's_sign": {"agree": 6, "disagree": 0, "too_close_to_tell": 1}, "on_each_pair's_order": {"agree": 21, "disagree": 0}, "mean_difference": -0.0157, "mean_absolute_difference_as_percent_of_the_mean_size": 9.7, "mean_absolute_difference_in_changes_between_members_as_percent_of_their_mean_size": 15.8}}}, {"quantity": "the acceptor level, at which it turns negative, in eV above the valence-band top", "methods_and_checks": ["Each member is one guest atom in a supercell at one k-point, corrected for the cell's size, and usually by a larger cell in r²SCAN, which in narrow gaps has four. With VASP its structures were searched for in PBEsol and relaxed in r²SCAN, with rVV10 where that is named. The hybrids HSE06 and DD-RSH-CAM, in our DFT code, start mainly from those and from each other's, and r²SCAN's levels are set against HSE06's band edges, so the three aren't independent. Spin–orbit coupling is left out. Where an element has several sites, members may be on different ones. A value that isn't settled is left out, and the members' own records have further doubts. On 104 measured levels r²SCAN was 14% of the gap off on average, which passed our mark. It missed on 3d metals on a site and in Ge. On 105 measured levels HSE06 was 13% of the gap off on average, which passed our mark. It missed on 3d metals on a site, on interstitials and in Ge. On 98 measured levels DD-RSH-CAM was 16% of the gap off on average, which passed our mark. It missed on 3d metals on a site, on interstitials, in Ge, on single acceptors, on interstitial hydrogen and on 3d metals. The tests of the method as it's run here weren't blind: the calculation, and our rules for which values count, were refined after results on those cases had been seen, though nothing was fitted to them. In earlier blind tests against measurement, all three passed our mark on hydrogen and missed it on single donors, and r²SCAN passed it on 3d metals and missed it on single acceptors. A level in the gap is never negative, so the tally of signs says nothing here."], "members": [{"member": "H", "r²SCAN": 0.93, "HSE06": 1.03, "DD-RSH-CAM": 1.1}, {"member": "C", "note": "A hydrogen-like model gives it in each method.", "r²SCAN": 0.07, "HSE06": 0.07, "DD-RSH-CAM": 0.07}, {"member": "N", "r²SCAN": 1.64, "HSE06": 1.77, "DD-RSH-CAM": 1.73}, {"member": "O", "r²SCAN": 1.12, "HSE06": 1.14, "DD-RSH-CAM": 1.17}, {"member": "F", "r²SCAN": 1.13, "HSE06": 1.22, "DD-RSH-CAM": 1.31}, {"member": "Si", "note": "A hydrogen-like model gives it in each method.", "r²SCAN": 0.07, "HSE06": 0.07, "DD-RSH-CAM": 0.07}, {"member": "P", "note": "None was found in each method."}, {"member": "S", "note": "None is counted, though there may be one, in each method."}, {"member": "Cl", "note": "None was found in HSE06 and DD-RSH-CAM.", "r²SCAN": 1.74}, {"member": "Ge", "note": "A hydrogen-like model gives it in r²SCAN. A spread carrier makes it less sure in HSE06. It isn't settled in DD-RSH-CAM.", "r²SCAN": 0.07, "HSE06": 0.24}, {"member": "Se", "note": "None is counted, though there may be one, in r²SCAN and HSE06. It isn't settled in DD-RSH-CAM."}, {"member": "Br", "note": "None was found in each method."}, {"member": "Sn", "note": "A spread carrier makes it less sure in HSE06. It isn't settled in DD-RSH-CAM.", "r²SCAN": 0.23, "HSE06": 0.32}, {"member": "Sb", "note": "None was found in each method."}, {"member": "Te", "note": "None is counted, though there may be one, in each method."}, {"member": "I", "note": "None was found in each method."}, {"member": "Bi", "note": "None was found in each method."}], "agreement": {"margin": 0.05, "all methods": {"on_each_member's_sign": {"agree": 8, "disagree": 0}, "on_each_pair's_order": {"agree": 24, "disagree": 0, "too_close_to_tell": 4}}, "HSE06 against r²SCAN": {"on_each_member's_sign": {"agree": 8, "disagree": 0}, "on_each_pair's_order": {"agree": 24, "disagree": 0, "too_close_to_tell": 4}, "mean_difference": 0.075, "mean_absolute_difference_as_percent_of_the_mean_size": 11.4, "mean_absolute_difference_in_changes_between_members_as_percent_of_their_mean_size": 10.3}, "DD-RSH-CAM against r²SCAN": {"on_each_member's_sign": {"agree": 6, "disagree": 0}, "on_each_pair's_order": {"agree": 13, "disagree": 0, "too_close_to_tell": 2}, "mean_difference": 0.0817, "mean_absolute_difference_as_percent_of_the_mean_size": 9.9, "mean_absolute_difference_in_changes_between_members_as_percent_of_their_mean_size": 12.9}}}, {"quantity": "formation energy from the elements at 0 K, with the Fermi level in mid-gap, in eV", "methods_and_checks": ["The guest comes from its element at 0 K, and any atom that it replaces returns to its own, so no compound limits their chemical potentials. The Fermi level is in the middle of HSE06's gap, and each method has its own lowest charge there. The elements have r²SCAN's structures and magnetic orders in each method, but for weak moments and moves worth under 0.05 eV, and any change that r²SCAN found in a larger supercell is added in each. Unless it's noted otherwise, the r²SCAN and rev-vdW-DF2 values are VASP's, shifted by our DFT code's difference from it on single points in r²SCAN. The HSE06 value comes from the same code and supercells as its levels, with no dispersion forces. The rev-vdW-DF2 value comes from single points in VASP on r²SCAN's structures and spins, at each charge within 0.5 eV of the lowest in r²SCAN. HSE06's and rev-vdW-DF2's formation energies haven't been checked against measurements."], "members": [{"member": "H", "r²SCAN": 4.45, "HSE06": 4.82, "rev-vdW-DF2": 4.29}, {"member": "C", "r²SCAN": 1.57, "HSE06": 1.77, "rev-vdW-DF2": 1.1}, {"member": "N", "r²SCAN": 1.5, "HSE06": 1.79, "rev-vdW-DF2": 0.93}, {"member": "O", "r²SCAN": 0.81, "HSE06": 1.32, "rev-vdW-DF2": 0.62}, {"member": "F", "r²SCAN": 1.38, "HSE06": 1.89, "rev-vdW-DF2": 1.26}, {"member": "Si", "r²SCAN": 0.23, "HSE06": 0.29, "rev-vdW-DF2": 0.08}, {"member": "P", "r²SCAN": -0.67, "HSE06": -0.63, "rev-vdW-DF2": -0.73}, {"member": "S", "r²SCAN": 1.04, "HSE06": 1.14, "rev-vdW-DF2": 0.87}, {"member": "Cl", "note": "The charge in mid-gap is 0 in r²SCAN, 0 in HSE06, +1 in rev-vdW-DF2.", "r²SCAN": 4.11, "HSE06": 4.4, "rev-vdW-DF2": 3.93}, {"member": "Ge", "r²SCAN": 0.66, "HSE06": 0.71, "rev-vdW-DF2": 0.58}, {"member": "Se", "r²SCAN": 1.38, "HSE06": 1.38, "rev-vdW-DF2": 1.35}, {"member": "Br", "r²SCAN": 4.75, "HSE06": 4.96, "rev-vdW-DF2": 4.62}, {"member": "Sn", "r²SCAN": 2.05, "HSE06": 2.03, "rev-vdW-DF2": 1.92}, {"member": "Sb", "r²SCAN": 1.31, "HSE06": 1.24, "rev-vdW-DF2": 1.35}, {"member": "Te", "r²SCAN": 2.28, "HSE06": 2.18, "rev-vdW-DF2": 2.31}, {"member": "I", "note": "The charge in mid-gap is +1 in r²SCAN, +2 in HSE06, +1 in rev-vdW-DF2.", "r²SCAN": 5.76, "HSE06": 5.73, "rev-vdW-DF2": 5.55}, {"member": "Bi", "r²SCAN": 2.63, "HSE06": 2.53, "rev-vdW-DF2": 2.6}], "agreement": {"margin": 0.1, "all methods": {"on_each_member's_sign": {"agree": 16, "disagree": 0, "too_close_to_tell": 1}, "on_each_pair's_order": {"agree": 120, "disagree": 7, "too_close_to_tell": 9}}, "HSE06 against r²SCAN": {"on_each_member's_sign": {"agree": 17, "disagree": 0}, "on_each_pair's_order": {"agree": 126, "disagree": 2, "too_close_to_tell": 8}, "mean_difference": 0.136, "mean_absolute_difference_as_percent_of_the_mean_size": 8.1, "mean_absolute_difference_in_changes_between_members_as_percent_of_their_mean_size": 11.7}, "rev-vdW-DF2 against r²SCAN": {"on_each_member's_sign": {"agree": 16, "disagree": 0, "too_close_to_tell": 1}, "on_each_pair's_order": {"agree": 124, "disagree": 6, "too_close_to_tell": 6}, "mean_difference": -0.154, "mean_absolute_difference_as_percent_of_the_mean_size": 7.5, "mean_absolute_difference_in_changes_between_members_as_percent_of_their_mean_size": 8.3}}}, {"quantity": "its charge with the Fermi level in mid-gap", "methods_and_checks": ["Each member is one guest atom in a supercell at one k-point, corrected for the cell's size, and usually by a larger cell in r²SCAN, which in narrow gaps has four. With VASP its structures were searched for in PBEsol and relaxed in r²SCAN, with rVV10 where that is named. The hybrids HSE06 and DD-RSH-CAM, in our DFT code, start mainly from those and from each other's, and r²SCAN's levels are set against HSE06's band edges, so the three aren't independent. Spin–orbit coupling is left out. Where an element has several sites, members may be on different ones. A value that isn't settled is left out, and the members' own records have further doubts. On 104 measured levels r²SCAN was 14% of the gap off on average, which passed our mark. It missed on 3d metals on a site and in Ge. On 105 measured levels HSE06 was 13% of the gap off on average, which passed our mark. It missed on 3d metals on a site, on interstitials and in Ge. On 98 measured levels DD-RSH-CAM was 16% of the gap off on average, which passed our mark. It missed on 3d metals on a site, on interstitials, in Ge, on single acceptors, on interstitial hydrogen and on 3d metals. The tests of the method as it's run here weren't blind: the calculation, and our rules for which values count, were refined after results on those cases had been seen, though nothing was fitted to them. In earlier blind tests against measurement, all three passed our mark on hydrogen and missed it on single donors, and r²SCAN passed it on 3d metals and missed it on single acceptors. In the tallies, a charge of 0 or two equal charges count as too close to tell."], "members": [{"member": "H", "r²SCAN": 0.0, "HSE06": 0.0, "DD-RSH-CAM": 0.0}, {"member": "C", "r²SCAN": -1.0, "HSE06": -1.0, "DD-RSH-CAM": -1.0}, {"member": "N", "r²SCAN": 0.0, "HSE06": 0.0, "DD-RSH-CAM": 0.0}, {"member": "O", "r²SCAN": 0.0, "HSE06": 0.0, "DD-RSH-CAM": 0.0}, {"member": "F", "r²SCAN": 0.0, "HSE06": 0.0, "DD-RSH-CAM": 0.0}, {"member": "Si", "r²SCAN": -1.0, "HSE06": -1.0, "DD-RSH-CAM": -1.0}, {"member": "P", "r²SCAN": 0.0, "HSE06": 0.0, "DD-RSH-CAM": 0.0}, {"member": "S", "r²SCAN": 1.0, "HSE06": 1.0, "DD-RSH-CAM": 1.0}, {"member": "Cl", "r²SCAN": 0.0, "HSE06": 0.0, "DD-RSH-CAM": 0.0}, {"member": "Ge", "r²SCAN": -1.0, "HSE06": -1.0}, {"member": "Se", "r²SCAN": 1.0, "HSE06": 1.0}, {"member": "Br", "r²SCAN": 1.0, "HSE06": 1.0, "DD-RSH-CAM": 1.0}, {"member": "Sn", "r²SCAN": -1.0, "HSE06": -1.0}, {"member": "Sb", "r²SCAN": 0.0, "HSE06": 0.0, "DD-RSH-CAM": 0.0}, {"member": "Te", "r²SCAN": 1.0, "HSE06": 1.0, "DD-RSH-CAM": 1.0}, {"member": "I", "r²SCAN": 1.0, "HSE06": 2.0, "DD-RSH-CAM": 2.0}, {"member": "Bi", "r²SCAN": 0.0, "HSE06": 0.0, "DD-RSH-CAM": 0.0}], "agreement": {"all methods": {"on_each_member's_sign": {"agree": 9, "disagree": 0, "too_close_to_tell": 8}, "on_each_pair's_order": {"agree": 92, "disagree": 0, "too_close_to_tell": 44}}, "HSE06 against r²SCAN": {"on_each_member's_sign": {"agree": 9, "disagree": 0, "too_close_to_tell": 8}, "on_each_pair's_order": {"agree": 92, "disagree": 0, "too_close_to_tell": 44}, "mean_difference": 0.0588, "mean_absolute_difference_as_percent_of_the_mean_size": 11.1, "mean_absolute_difference_in_changes_between_members_as_percent_of_their_mean_size": 14.3}, "DD-RSH-CAM against r²SCAN": {"on_each_member's_sign": {"agree": 6, "disagree": 0, "too_close_to_tell": 8}, "on_each_pair's_order": {"agree": 56, "disagree": 0, "too_close_to_tell": 35}, "mean_difference": 0.0714, "mean_absolute_difference_as_percent_of_the_mean_size": 16.7, "mean_absolute_difference_in_changes_between_members_as_percent_of_their_mean_size": 20.3}}}, {"quantity": "the distance from the guest to its nearest atom at that charge, in Å", "methods_and_checks": ["It is VASP's, in the first supercell, after a search in PBEsol, and wasn't checked against measurement. Each functional relaxes from the last one's structure, and stops once it's predicted to gain under 8 meV more (16 in r²SCAN, after its first step), so distances may be a few hundredths of an Å off its own minimum, or still the last one's."], "members": [{"member": "H", "r²SCAN": 1.2}, {"member": "C", "r²SCAN": 1.72}, {"member": "N", "r²SCAN": 1.71}, {"member": "O", "r²SCAN": 1.45}, {"member": "F", "r²SCAN": 1.41}, {"member": "Si", "r²SCAN": 2.03}, {"member": "P", "r²SCAN": 1.99}, {"member": "S", "r²SCAN": 2.02}, {"member": "Cl", "r²SCAN": 1.96}, {"member": "Ge", "r²SCAN": 2.07}, {"member": "Se", "r²SCAN": 2.11}, {"member": "Br", "r²SCAN": 2.2}, {"member": "Sn", "r²SCAN": 2.19}, {"member": "Sb", "r²SCAN": 2.19}, {"member": "Te", "r²SCAN": 2.21}, {"member": "I", "r²SCAN": 2.29}, {"member": "Bi", "r²SCAN": 2.25}]}]}